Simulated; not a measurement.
{"formula": "Ca2ZrVO6", "space_group": "C2/m", "property": "a calculation that gave no result", "of": {"calculation": "magnetocrystalline anisotropy", "settings": {"functional": "r2SCAN", "self-consistent": false}}, "method": {"name": "magnetocrystalline anisotropy, for the crystal as relaxed in r²SCAN+U (U = 1 eV on V)", "program": "dft"}, "notes": ["The remaining notes are on the crystal's structure and ground state.", "r²SCAN+U can choose the wrong magnetic order, or give one to a crystal that really has none.", "A U can give moments to a compound with one d electron that really has none, as it does the metal SrVO₃, and VO₂, whose ions really pair."], "structure": {"cell": {"a": 9.452, "b": 5.589, "c": 5.56, "beta": 125.61}, "sites": [["Ca", "4i", 0.2485, 0, 0.7282], ["Zr", "2a", 0, 0, 0], ["V", "2d", 0, 0.5, 0.5], ["O", "4i", 0.2656, 0, 0.1681], ["O", "8j", 0.0545, 0.2556, 0.3117]], "relaxed_in": "r²SCAN+U (U = 1 eV on V)", "starting_structure": "a calculated one from the Alexandria database"}, "ground_state": {"method": "r²SCAN+U", "program": "dft", "energy_above_hull_meV_per_atom": 40, "magnetic_order": "antiferromagnetic"}, "notes_on_the_results": {"notes": ["The anisotropy is not settled, since second variation couldn't be solved, and self-consistent runs alone aren't made for an order of so low a symmetry. The finest k-mesh has 64 points, with a smearing of 0.05 eV."]}, "run_times": {"this_calculation": ["r²SCAN single point with force-theorem magnetic anisotropy, stopped by an error (20 atoms, 40 k-points, spin-polarised): 45 s on 16 vCPUs (AMD EPYC).", "r²SCAN single point, 2 runs (20 atoms, spin-polarised): 23 s (40 k-points) and 28 s (64 k-points) on 16 vCPUs (AMD EPYC).", "pymatgen, Ewald sums of magnetic dipoles: 1 s on 4 vCPUs (AMD EPYC).", "Together these used 26 vCPU-minutes."]}}